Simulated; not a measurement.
{"formula": "FeO", "space_group": "R-3m", "property": "a calculation that gave no result", "of": "relaxed structure and ground state", "method": {"name": "MS2", "program": "VASP 6.6.1", "in_general": "The crystal is relaxed with density functional theory in VASP, a plane-wave PAW code, using MS2, a meta-GGA functional, with spin. DFT starts from a learned potential's guess (PET-MAD or PET-OMat) where that lies near the starting structure, and from the starting structure too where the guess goes far. A few collinear magnetic orders are tried wherever a moment survives, and the relaxation keeps the starting symmetry unless such an order lowers it. All this is at 0 K, for perfectly ordered crystals, without zero-point energy, spin–orbit coupling, a Hubbard U or long-range dispersion forces. VASP gives the energies, forces and stresses, and our own optimiser moves the atoms and the cell, with the stress corrected for the finite cutoff. In our tests, runs on one structure settled in states up to 0.17 eV per atom apart, and volumes were up to 8% too small.", "caveats": ["Real wüstite lacks some of its Fe. This is ideal FeO, starting from the slightly rhombohedral cell that was measured at 10 K."]}, "notes": ["Its times may leave out other runs that it had begun."], "structure": {"relaxed_in": null, "starting_structure": "a measured one from the Crystallography Open Database", "before_relaxation": {"space_group": "R-3m", "cell": {"a": 3.037, "c": 7.553}, "sites": [["Fe", "3a", 0, 0, 0], ["O", "3b", 0, 0, 0.5]]}}, "notes_on_the_results": {"notes": ["The electrons settled in another state when the bands were calculated."]}, "run_times": {"this_calculation": ["VASP, MS2 single point, 21 runs: from 24 s (2 atoms, 9×9×9 k-mesh, light settings) to 1.8 h (4 atoms, 500 k-points, spin-polarised) on 4 vCPUs, summing to 3.4 h.", "VASP, MS2 single point, 2 runs (spin-polarised): 4.3 min (4 atoms, 512 k-points) and 45 min (8 atoms, 1,568 k-points) on 16 vCPUs (AMD EPYC).", "The learned potential PET-OMat, finite-difference Hessian to precondition DFT's relaxation, 16 runs: from 6 s (4 atoms) to 14 s (8 atoms) on 4 vCPUs, summing to 2.8 min.", "VASP, MS2 relaxation, 12 runs (spin-polarised): from 5.7 min (2 atoms, 2,646 k-points, 5 steps) to 5.1 h (8 atoms, 240 k-points, 10 steps) on 16 vCPUs, summing to 12 h.", "VASP, MS2 relaxation (2 atoms, 13×13×13 k-mesh, 5 steps): 3.2 min on 4 vCPUs (Intel Xeon).", "VASP, MS2 relaxation, 3 runs (spin-polarised): from 76 min (8 atoms, 1,568 k-points, 7 steps) to 3.2 h (4 atoms, 2,916 k-points, 6 steps) on 32 vCPUs, summing to 7.0 h.", "VASP, MS2 relaxation, with its SCF unconverged (8 atoms, 240 k-points, spin-polarised): 1.8 h on 16 vCPUs (Intel Xeon).", "VASP, check of an input that wasn't run, unfinished: 2 s on 16 vCPUs (AMD EPYC).", "VASP, MS2 single point with band energies, 3 runs (4 atoms, 2,916 k-points, bands at 797 k-points, spin-polarised): 54 min to 2.7 h each on 16 vCPUs (AMD EPYC), summing to 6.0 h.", "Together these used 568 vCPU-hours."]}}